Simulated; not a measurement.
{"formula": "WFePd14", "space_group": "P4/mmm", "property": "plasma frequency and Fermi velocity", "method": {"name": "r²SCAN", "program": "The DFT code and BoltzTraP2 26.3.1", "known_error": "In our tests on 28 metals, its plasma frequencies missed the measured ones by 13% in the median and were mostly too high, most of all in the magnets Fe and FeSn, at 1.7 and 2.6 times the measured."}, "notes": ["BoltzTraP2 interpolated the bands from 10421 irreducible k-points. The sums over the Fermi surface are at 300 K, without spin–orbit coupling. The plasma frequency is Drude's, unscreened. All electrons are taken to have one mean free path λ, which isn't calculated. Correlations that make electrons heavier are left out.", "These are the figures of the magnetic order that is given, and can change much with that order.", "The remaining notes are on the crystal's structure and ground state.", "r²SCAN puts the magnetic metals Cr, Fe and Co too low in energy beside many of their compounds, so one that has been made can seem unstable, most of all where that element is among its competing phases.", "r²SCAN can give a metal moments that are too large, or that the real one lacks, and can choose the wrong order."], "caution": "The crystal's structure or ground state is in some doubt; see the notes after the results.", "structure": {"cell": {"a": 5.535, "c": 7.723}, "sites": [["W", "1a", 0, 0, 0], ["Fe", "1c", 0.5, 0.5, 0], ["Pd", "1b", 0, 0, 0.5], ["Pd", "1d", 0.5, 0.5, 0.5], ["Pd", "2e", 0, 0.5, 0.5], ["Pd", "2f", 0, 0.5, 0], ["Pd", "8r", 0.249, 0.249, 0.24]], "relaxed_in": "r²SCAN", "starting_structure": "a calculated one from the Alexandria database"}, "values": {"plasma_frequency_eV": 3.85, "rms_fermi_velocity_1e5_m_per_s": 2.94, "resistivity_times_mean_free_path_1e-16_ohm_m2": 12.1, "lowest_plasma_frequency_eV": 3.38, "highest_plasma_frequency_eV": 4.06, "resistivity_times_mean_free_path_along_best_axis_1e-16_ohm_m2": 11.5, "resistivity_times_mean_free_path_along_worst_axis_1e-16_ohm_m2": 13.4, "spin_polarisation_of_current_percent": 1}, "ground_state": {"method": "r²SCAN", "program": "dft", "energy_above_hull_meV_per_atom": 31, "magnetic_order": "ferromagnetic", "kind_of_order_is_decided_in_this_method": false}, "notes_on_the_results": {"notes": ["The plasma frequency is 4.06 eV in the ab plane and 3.38 along c, with a root mean square of 3.85.", "The resistivity times λ is 11.5 × 10⁻¹⁶ Ω m² in the ab plane and 13.4 along c, with a harmonic mean of 12.1.", "The mean plasma frequency is 2.74 eV for the majority spin and 2.70 eV for the minority spin, which add in squares. In these sums the two spins have 0.39 and 0.57 states per eV and atom, with root-mean-square velocities of 3.28 and 2.68 × 10⁵ m/s. With one relaxation time, the current's spin polarisation is 1%, in favour of the majority spin.", "The remaining notes are on the crystal's structure and ground state.", "The magnetic order is undecided, since the lowest states are too close to rank with confidence."]}, "run_times": {"this_property": ["r²SCAN single point with band energies, 79 runs (16 atoms, 864 k-points, spin-polarised): from 33 s (bands at 260 k-points) to 2.7 min (bands at 160 k-points) on 16 vCPUs, summing to 1.8 h.", "BoltzTraP2, band interpolation and Boltzmann transport, 5 runs (16 atoms, 31 bands): from 7 s (40 irreducible k-points) to 29 s (1,404 irreducible k-points) on 4 vCPUs (Intel Xeon), summing to 71 s.", "BoltzTraP2, band interpolation and Boltzmann transport, 2 runs (16 atoms, 31 bands): 91 s (3,825 irreducible k-points) and 11 min (10,421 irreducible k-points) on 32 vCPUs.", "Together these used 35 vCPU-hours."]}}